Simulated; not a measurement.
{"formula": "Mg6SiO8", "space_group": "Fm-3m", "property": "elastic stiffness", "method": {"name": "r²SCAN, from the stresses under strains of about 1% with the atoms relaxed, at 0 K", "program": "dft", "known_error": "In our tests of r²SCAN on semiconductors and insulators without moments, the bulk modulus was typically 6% from the measured one (167 crystals), and the shear modulus 4%, mostly too high (57)."}, "notes": ["The constants are the independent ones, in Voigt's notation.", "The first three moduli are a polycrystal's, as Hill's means of Reuss's and Voigt's bounds, and they give the sound speeds and the Debye temperature. The hydrostatic bulk modulus is a single crystal's, in the limit of zero pressure. The minimum conductivity is Cahill's estimate of what vibrations alone would carry in the same solid fully disordered, at high temperature, and isn't the crystal's.", "An elastically stable crystal can still have unstable vibrations.", "The remaining notes are on the crystal's structure and ground state.", "The gap in r²SCAN is typically 20 to 30% too narrow, by our tests."], "structure": {"cell": {"a": 8.307}, "sites": [["Mg", "24d", 0, 0.25, 0.25], ["Si", "4a", 0, 0, 0], ["O", "8c", 0.25, 0.25, 0.25], ["O", "24e", 0.2188, 0, 0]], "relaxed_in": "r²SCAN", "starting_structure": "a calculated one from the Alexandria database"}, "values": {"bulk_modulus_GPa": 159, "shear_modulus_GPa": 121, "young_modulus_GPa": 289, "poisson_ratio": 0.2, "elastically_stable": true, "elastic_constants_GPa": {"C11": 293, "C12": 91.4, "C44": 136}, "density_g_per_cm3": 3.5, "hydrostatic_bulk_modulus_GPa": 159, "bulk_modulus_bounds_GPa": [159, 159], "shear_modulus_bounds_GPa": [119, 122], "universal_anisotropy_index": 0.11, "bulk_over_shear_modulus": 1.31, "young_moduli_along_x_y_z_GPa": [250, 250, 250], "linear_compressibilities_along_x_y_z_per_TPa": [2.1, 2.1, 2.1], "longitudinal_sound_speed_km_per_s": 9.56, "transverse_sound_speed_km_per_s": 5.87, "mean_sound_speed_km_per_s": 6.48, "debye_temperature_K": 910, "minimum_lattice_thermal_conductivity_W_per_m_K": 2.6}, "ground_state": {"method": "r²SCAN", "program": "dft", "energy_above_hull_meV_per_atom": 45, "magnetic_order": "none"}, "run_times": {"this_property": ["r²SCAN relaxation in a fixed cell for the elastic constants, 2 runs (15 atoms, 5×5×5 k-mesh): 9 s (3 steps) and 10 s (4 steps) on 4 vCPUs (AMD EPYC 9R45)."]}}